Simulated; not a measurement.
{"formula": "KNI", "space_group": "P2_1/c", "property": "electric field gradients and quadrupole couplings", "method": {"name": "r²SCAN+rVV10", "program": "dft", "known_error": "In our tests on 74 crystals, 83 quadrupole couplings of various elements lay typically 10% from the measured ones, and within 25% four times in five, though small ones can be far off."}, "notes": ["The gradients are for atoms at rest. Vzz is the tensor's principal value of largest size. A coupling is the size of eQVzz/h, for the isotope's tabulated quadrupole moment Q (Stone, IAEA, INDC(NDS)-0833, 2021).", "Spin–orbit coupling is left out, which can move the gradients at and beside I. In our tests it moved some heavy elements' by next to nothing, and Bi's in Bi₂Se₃ by over half.", "The remaining notes are on the crystal's structure and ground state.", "The gap in r²SCAN+rVV10 is typically 20 to 30% too narrow, by our tests.", "With spin–orbit coupling a gap in r²SCAN+rVV10 is usually too narrow, so it needn't be nearer the real one than the gap without."], "structure": {"cell": {"a": 10.218, "b": 4.912, "c": 9.779, "beta": 103.85}, "sites": [["K", "4e", 0.1661, 0.248, 0.4165], ["N", "4e", 0.454, 0.0611, 0.9885], ["I", "4e", 0.1862, 0.75, 0.1716]], "relaxed_in": "r²SCAN+rVV10", "starting_structure": "a calculated one from the Alexandria database"}, "values": {"sites": {"K": {"Vzz_1e21_V_per_m2": 0.7, "asymmetry": 0.15, "isotope": "39K", "quadrupole_coupling_size_MHz": 1.03, "highest_NQR_line_MHz": 0.516}, "N": {"Vzz_1e21_V_per_m2": -11.1, "asymmetry": 0.0, "isotope": "14N", "quadrupole_coupling_size_MHz": 5.5, "highest_NQR_line_MHz": 4.13}, "I": {"Vzz_1e21_V_per_m2": -1.75, "asymmetry": 0.29, "Vzz_axis": "towards a neighbouring K", "isotope": "127I", "quadrupole_coupling_size_MHz": 29.1, "highest_NQR_line_MHz": 8.59}}}, "ground_state": {"method": "r²SCAN+rVV10", "program": "dft", "energy_above_hull_meV_per_atom": 44, "magnetic_order": "none"}, "notes_on_the_results": {"notes": ["By Löwdin's projections, I's p orbital along the axis of Vzz holds 1.94 electrons, and the two across it 1.91 each on average. These counts move charge from anions to cations, so they compare only between sites with like neighbours, and to about 0.03 electron. In our tests an imbalance of under 0.2 electron followed the gradient poorly."]}, "run_times": {"this_property": ["r²SCAN+rVV10 single point with electric field gradients (12 atoms, 80 k-points): 23 s on 16 vCPUs (Intel Xeon).", "r²SCAN+rVV10 single point (12 atoms, 80 k-points): 16 s on 16 vCPUs (Intel Xeon).", "Together these used 10 vCPU-minutes."]}}